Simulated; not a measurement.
{"formula": "Pb2IF3", "space_group": "Cmcm", "property": "effective masses", "method": {"name": "r²SCAN without spin–orbit coupling or phonons, as the bare bands' conductivity masses, averaged over each edge's carriers at 300 K", "program": "The DFT code and BoltzTraP2 26.3.1", "known_error": "Without spin–orbit coupling, masses in compounds of Tl, Pb, Bi, Po or At can be far off, and in our tests on two lead chalcogenides were about four times the measured ones or more."}, "notes": ["The layers lie in the ac plane.", "A carrier's mass is the harmonic mean over directions.", "The distance to the next band is the least at one k-point, among the states within 0.1 eV of the edge.", "Spin–orbit coupling on its heavy atoms can change the masses markedly.", "Coordinates of k are in the reciprocal axes of the conventional cell.", "The remaining notes are on the crystal's structure and ground state.", "Without spin–orbit coupling, the gap in r²SCAN of a halide of Tl or Pb is typically about 10% too narrow.", "With spin–orbit coupling a gap in r²SCAN is usually too narrow, so it needn't be nearer the real one than the gap without."], "caution": "Some of these results are doubtful; see the notes after them.", "structure": {"cell": {"a": 4.41, "b": 14.537, "c": 9.222}, "sites": [["Pb", "8f", 0, 0.1403, 0.0316], ["I", "4c", 0, 0.4916, 0.25], ["F", "4c", 0, 0.2054, 0.25], ["F", "8f", 0, 0.2937, 0.5382]], "relaxed_in": "r²SCAN", "starting_structure": "a calculated one from the Alexandria database"}, "values": {"electron_mass_mₑ": 0.47, "electron_masses_by_direction_mₑ": {"along a": 0.42, "along c": 0.43, "along b": 0.59}, "electron_mass_within_layers_mₑ": 0.42, "electron_density_of_states_mass_mₑ": 0.52, "effective_density_of_conduction_states_at_300_K_per_cm3": 9.5e+18, "conduction_bottom_at": "Γ", "distance_to_the_next_conduction_band_eV": 0.0, "hole_mass_mₑ": 1.3, "hole_masses_by_direction_mₑ": {"along a": 0.51, "along c": 3.7, "along b": 42}, "hole_mass_within_layers_mₑ": 0.89, "hole_density_of_states_mass_mₑ": 3.7, "effective_density_of_valence_states_at_300_K_per_cm3": 1.8e+20, "valence_top_at": "zone-boundary point k = (0, 1, 0)", "distance_to_the_next_valence_band_eV": 0.0}, "ground_state": {"method": "r²SCAN", "program": "dft", "energy_above_hull_meV_per_atom": 40, "magnetic_order": "none"}, "notes_on_the_results": {"notes": ["The valence band comes within 0.02 eV of its top at Γ too.", "With spin–orbit coupling the conduction bottom is at the zone-boundary point k = (0.5, 0.5, 0), so the electrons' masses may differ from these."]}, "run_times": {"this_property": ["r²SCAN single point with band energies, 3 runs (12 atoms, 45 k-points): from 6 s (bands at 5 k-points) to 15 s (bands at 52 k-points) on 4 vCPUs, summing to 30 s.", "r²SCAN single point with band energies, 4 runs (12 atoms, 45 k-points): from 10 s (bands at 261 k-points) to 20 s (bands at 255 k-points) on 16 vCPUs (Intel Xeon), summing to 57 s.", "BoltzTraP2, band interpolation and Boltzmann transport (12 atoms, 7 bands, 541 irreducible k-points): 26 s on 4 vCPUs (Intel Xeon).", "Together these used 19 vCPU-minutes."]}}